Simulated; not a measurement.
{"formula": "Y3Cu3Sb4", "space_group": "I-43d", "property": "shifts of the vibrations at Γ with pressure", "method": {"name": "harmonic modes at Γ, from force constants by perturbation theory in r²SCAN, in cells with 2% less and more volume, with the shape and atoms relaxed", "program": "The DFT code, with our own scripts for the modes and their slopes", "known_error": "In our tests on 14 insulators without moments, half of 62 measured slopes, all under 10 cm⁻¹ per GPa, were met within 0.4, and nine in ten within 1.1."}, "notes": ["A Grüneisen parameter is −d ln ν/d ln V, and a slope is that times the frequency over the bulk modulus, both at zero pressure and 0 K.", "In our tests, two codes' Grüneisen parameters differed by up to 0.15 for lines above 170 cm⁻¹, and mostly by up to 0.4 for those from 90 to 150, and none under 90 was compared. For a line near 90 cm⁻¹ that pressure softens fast, they were −5.9 and −4.4.", "Polar modes are taken at their transverse frequencies.", "The values leave out spin–orbit coupling."], "caution": "The crystal's structure or ground state is in some doubt; see the notes after the results.", "structure": {"cell": {"a": 9.569}, "sites": [["Y", "12a", 0.375, 0, 0.25], ["Cu", "12b", 0.875, 0, 0.25], ["Sb", "16c", 0.0782, 0.0782, 0.0782]], "relaxed_in": "r²SCAN", "starting_structure": "a calculated one from the Materials Project"}, "values": {"highest_mode_slope_cm-1_per_GPa": 4.8, "highest_mode_gruneisen_parameter": 1.91, "least_gruneisen_parameter_of_modes_from_50_cm-1": 1.2, "modes": [{"frequency_cm-1": 77, "symmetry": "A2", "allowed_in": "neither Raman nor infrared", "gruneisen_parameter": 1.9, "slope_cm-1_per_GPa": 1.8, "kinetic_energy_and_motion": "Y 61%, Sb 30%"}, {"frequency_cm-1": 83, "symmetry": "T2", "allowed_in": "Raman and infrared", "gruneisen_parameter": 2.2, "slope_cm-1_per_GPa": 2.2, "kinetic_energy_and_motion": "Y 47%, Cu 30%, Sb 23%"}, {"frequency_cm-1": 85, "symmetry": "E", "allowed_in": "Raman", "gruneisen_parameter": 3.5, "slope_cm-1_per_GPa": 3.6, "kinetic_energy_and_motion": "Y 83%"}, {"frequency_cm-1": 97, "symmetry": "T1", "allowed_in": "neither Raman nor infrared", "gruneisen_parameter": 1.2, "slope_cm-1_per_GPa": 1.4, "kinetic_energy_and_motion": "Sb 50%, Y 25%, Cu 25%"}, {"frequency_cm-1": 101, "symmetry": "A1", "allowed_in": "Raman", "gruneisen_parameter": 1.7, "slope_cm-1_per_GPa": 2.1, "kinetic_energy_and_motion": "Sb 100%"}, {"frequency_cm-1": 104, "symmetry": "E", "allowed_in": "Raman", "gruneisen_parameter": 1.5, "slope_cm-1_per_GPa": 1.9, "kinetic_energy_and_motion": "Sb 61%, Cu 27%"}, {"frequency_cm-1": 105, "symmetry": "T2", "allowed_in": "Raman and infrared", "gruneisen_parameter": 1.4, "slope_cm-1_per_GPa": 1.8, "kinetic_energy_and_motion": "Sb 79%, Cu 19%"}, {"frequency_cm-1": 106, "symmetry": "T1", "allowed_in": "neither Raman nor infrared", "gruneisen_parameter": 1.5, "slope_cm-1_per_GPa": 2.0, "kinetic_energy_and_motion": "Sb 67%, Cu 17%, Y 17%"}, {"frequency_cm-1": 108, "symmetry": "T1", "allowed_in": "neither Raman nor infrared", "gruneisen_parameter": 1.4, "slope_cm-1_per_GPa": 1.9, "kinetic_energy_and_motion": "Sb 44%, Y 40%, Cu 16%"}, {"frequency_cm-1": 112, "symmetry": "T2", "allowed_in": "Raman and infrared", "gruneisen_parameter": 2.4, "slope_cm-1_per_GPa": 3.3, "kinetic_energy_and_motion": "Sb 56%, Y 41%"}, {"frequency_cm-1": 123, "symmetry": "T2", "allowed_in": "Raman and infrared", "gruneisen_parameter": 1.9, "slope_cm-1_per_GPa": 2.9, "kinetic_energy_and_motion": "Y 60%, Cu 33%"}, {"frequency_cm-1": 132, "symmetry": "T1", "allowed_in": "neither Raman nor infrared", "gruneisen_parameter": 1.6, "slope_cm-1_per_GPa": 2.5, "kinetic_energy_and_motion": "Sb 57%, Cu 24%, Y 19%"}, {"frequency_cm-1": 140, "symmetry": "A2", "allowed_in": "neither Raman nor infrared", "gruneisen_parameter": 2.3, "slope_cm-1_per_GPa": 3.9, "kinetic_energy_and_motion": "Sb 66%, Y 34%"}, {"frequency_cm-1": 149, "symmetry": "T2", "allowed_in": "Raman and infrared", "gruneisen_parameter": 2.1, "slope_cm-1_per_GPa": 3.7, "kinetic_energy_and_motion": "Y 69%, Sb 25%"}, {"frequency_cm-1": 151, "symmetry": "E", "allowed_in": "Raman", "gruneisen_parameter": 1.7, "slope_cm-1_per_GPa": 3.2, "kinetic_energy_and_motion": "Sb 95%"}, {"frequency_cm-1": 164, "symmetry": "T1", "allowed_in": "neither Raman nor infrared", "gruneisen_parameter": 1.7, "slope_cm-1_per_GPa": 3.4, "kinetic_energy_and_motion": "Cu 45%, Y 36%, Sb 19%"}, {"frequency_cm-1": 169, "symmetry": "T1", "allowed_in": "neither Raman nor infrared", "gruneisen_parameter": 2.0, "slope_cm-1_per_GPa": 4.0, "kinetic_energy_and_motion": "Sb 38%, Y 37%, Cu 25%; stretches Cu–Sb"}, {"frequency_cm-1": 172, "symmetry": "T2", "allowed_in": "Raman and infrared", "gruneisen_parameter": 1.6, "slope_cm-1_per_GPa": 3.3, "kinetic_energy_and_motion": "Cu 67%, Sb 17%, Y 17%; stretches Cu–Sb"}, {"frequency_cm-1": 182, "symmetry": "T2", "allowed_in": "Raman and infrared", "gruneisen_parameter": 1.85, "slope_cm-1_per_GPa": 4.1, "kinetic_energy_and_motion": "Cu 57%, Y 25%, Sb 18%; stretches Cu–Sb"}, {"frequency_cm-1": 183, "symmetry": "A2", "allowed_in": "neither Raman nor infrared", "gruneisen_parameter": 1.87, "slope_cm-1_per_GPa": 4.1, "kinetic_energy_and_motion": "Cu 91%; stretches Cu–Sb"}, {"frequency_cm-1": 184, "symmetry": "T1", "allowed_in": "neither Raman nor infrared", "gruneisen_parameter": 1.89, "slope_cm-1_per_GPa": 4.2, "kinetic_energy_and_motion": "Cu 48%, Sb 26%, Y 26%; stretches Cu–Sb"}, {"frequency_cm-1": 203, "symmetry": "T2", "allowed_in": "Raman and infrared", "gruneisen_parameter": 1.92, "slope_cm-1_per_GPa": 4.8, "kinetic_energy_and_motion": "Cu 66%, Sb 24%; stretches Cu–Sb"}, {"frequency_cm-1": 204, "symmetry": "E", "allowed_in": "Raman", "gruneisen_parameter": 1.91, "slope_cm-1_per_GPa": 4.8, "kinetic_energy_and_motion": "Cu 67%, Sb 33%; stretches Cu–Sb"}], "bulk_modulus_GPa": 82}, "ground_state": {"method": "r²SCAN", "program": "dft", "energy_above_hull_meV_per_atom": 8, "magnetic_order": "none"}, "notes_on_the_results": {"notes": ["A separate calculation of its harmonic spectrum, by frozen waves, found no imaginary mode at its own wavevectors.", "The remaining notes are on the crystal's structure and ground state.", "In r²SCAN, a gap as narrow as this crystal's is often half the real one, or less."]}, "run_times": {"this_property": ["r²SCAN relaxation in a fixed cell, 3 runs (20 atoms, 5×5×5 k-mesh): from 11 s (1 step) to 17 s (2 steps) on 16 vCPUs (AMD EPYC), summing to 43 s.", "r²SCAN DFPT Γ-point phonons with their ground state, 3 runs (20 atoms, 5×5×5 k-mesh): 1.8 to 2.5 min each on 16 vCPUs, summing to 6.3 min.", "Together these used 1.9 vCPU-hours."]}}